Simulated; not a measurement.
{"formula": "BaSnSb2", "space_group": "I4/mcm", "property": "Mössbauer parameters", "of": {"nucleus": "119Sn"}, "method": {"name": "r²SCAN+rVV10", "program": "dft", "known_error": "In our tests its isomer shifts missed 27 measured ones by 0.12 mm/s on average, and its splittings were typically a quarter off, and too large for tin(II)."}, "notes": ["The parameters are for atoms at rest. Velocities are for the γ ray of 23.87 keV. The splitting has the sign of eQVzz, for the excited level's tabulated quadrupole moment Q of −132 mb (Stone, IAEA, INDC(NDS)-0833, 2021).", "The isomer shift is against CaSnO₃ or SnO₂, from the density at the nucleus by a straight line that is fitted to the measured shifts of 27 sites. How well it ranks similar crystals hasn't been tested.", "Spin–orbit coupling is left out, which can move the gradients at and beside Sn and Sb. In our tests it moved some heavy elements' by next to nothing, and Bi's in Bi₂Se₃ by over half."], "structure": {"cell": {"a": 8.455, "c": 7.487}, "sites": [["Ba", "4a", 0, 0, 0.25], ["Sn", "4b", 0, 0.5, 0.25], ["Sb", "8h", 0.1828, 0.6828, 0]], "relaxed_in": "r²SCAN+rVV10", "starting_structure": "a calculated one from the Alexandria database"}, "values": {"sites": {"Sn": {"isomer_shift_mm_per_s": 2.05, "quadrupole_splitting_mm_per_s": 0.04, "Vzz_1e21_V_per_m2": -0.52, "asymmetry": 0, "Vzz_axis": "along c"}}}, "ground_state": {"method": "r²SCAN+rVV10", "program": "dft", "energy_above_hull_meV_per_atom": 7, "magnetic_order": "none"}, "notes_on_the_results": {"notes": ["By Löwdin's projections, Sn's valence shell holds 1.42 s and 2.35 p electrons, of which the p orbital along the axis of Vzz holds 0.77 electrons, and the two across it 0.79 each on average. These counts move charge from anions to cations, so they compare only between sites with like neighbours, and to about 0.03 electron. In our tests an imbalance of under 0.2 electron followed the gradient poorly. In a few test crystals an s electron was worth about +3.6 mm/s of shift, and a p electron −0.4."]}, "run_times": {"this_property": ["r²SCAN+rVV10 single point with electric field gradients, 2 runs (8 atoms): 10 s (9×9×9 k-mesh) and 23 s (1,536 k-points) on 16 vCPUs (AMD EPYC).", "r²SCAN+rVV10 single point (8 atoms, 7×7×7 k-mesh): 29 s on 4 vCPUs (AMD EPYC).", "Together these used 11 vCPU-minutes."]}}